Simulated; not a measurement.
{"material": "amorphous Si₄₀Al₃₁Hf₂₉ oxynitride with 10% N", "nominal_atomic_percent": {"Al": 11.24, "Hf": 10.52, "N": 6.37, "O": 57.36, "Si": 14.51}, "how_its_cells_were_made": "The learned potential PET-MAD-S 1.6 cooled 6 melts of about 100 atoms (starting temperature 3900 to 4400 K) at 87 to 97 K/ps, with its pressure corrected to DFT's, to 45% of their starting temperature, and then to 300 K in a few ps. VASP, in r²SCAN+rVV10 without spin, then relaxed each glass's atoms and volume at 0 K. Springs kept the hot anions from pairing. So fast a quench leaves more disorder than a real glass has, and the composition may really crystallise or unmix.", "cell": "Number 4 of 6. One cell's values scatter about the glass's.", "atoms_in_the_cell": {"Al": 12, "Hf": 10, "N": 6, "O": 59, "Si": 15}, "structure": {"method": "A learned potential's quench, last relaxed in r²SCAN+rVV10 by our DFT code.", "cubic_cell_side_angstrom": 10.848, "positions_angstrom": {"Al": [[4.46, 2.31, 9.47], [2.77, 1.9, 4.59], [2.04, 7.9, 0.86], [10.26, 5.5, 6.7], [8.6, 5.6, 1.34], [10.69, 1.32, 3.58], [8.75, 5.43, 4.25], [6.4, 0.92, 7.97], [0.14, 9.49, 1.37], [3.75, 7.1, 3.59], [7.66, 8.11, 3.72], [0.54, 2.31, 6.48]], "Hf": [[2.08, 9.59, 4.44], [7.67, 4.23, 7.6], [2.92, 4.33, 2.74], [2.97, 5.76, 8.98], [5.12, 9.55, 2.91], [0.53, 6.7, 3.4], [5.98, 5.52, 2.79], [10.2, 6.67, 9.73], [2.39, 0.69, 1.36], [5.04, 2.35, 1.53]], "N": [[7.94, 4.43, 2.86], [3.11, 2.24, 2.76], [3.25, 3.28, 5.79], [0.28, 0.81, 1.77], [4.7, 4.23, 1.82], [1.26, 5.38, 9.88]], "O": [[8.22, 0.06, 4.96], [0.94, 2.18, 4.71], [2.67, 10.17, 8.83], [10.28, 6.14, 5.03], [4.93, 9.08, 9.41], [8.6, 7.18, 0.34], [8.44, 10.79, 8.27], [9.79, 1.37, 9.96], [0.78, 8.73, 2.89], [2.51, 6.91, 2.32], [5.82, 0.66, 9.62], [9.58, 9.24, 6.5], [9.2, 2.15, 3.66], [8.65, 4.66, 5.92], [6.47, 9.02, 4.6], [1.71, 5.0, 4.31], [6.79, 5.46, 0.81], [6.21, 10.82, 6.59], [9.86, 5.0, 0.21], [1.79, 9.71, 0.64], [3.14, 10.29, 2.7], [5.08, 10.38, 1.0], [9.25, 8.23, 8.91], [4.25, 5.48, 4.0], [2.65, 5.81, 6.74], [9.08, 2.63, 1.16], [7.64, 2.26, 8.32], [3.87, 8.64, 4.36], [5.16, 7.41, 2.53], [6.84, 5.17, 9.09], [7.17, 9.37, 10.47], [0.09, 10.19, 8.52], [9.4, 5.32, 8.26], [2.9, 0.31, 5.17], [10.82, 10.66, 4.58], [5.66, 0.36, 3.93], [6.83, 2.04, 2.22], [1.76, 7.51, 5.05], [1.16, 4.8, 1.8], [1.55, 1.17, 7.32], [0.5, 6.91, 7.48], [3.12, 7.74, 7.84], [0.7, 2.87, 0.15], [4.87, 1.89, 7.76], [5.84, 4.03, 6.71], [9.6, 6.29, 2.66], [4.5, 5.65, 10.2], [1.62, 9.28, 6.61], [3.56, 1.7, 0.01], [7.26, 8.72, 2.11], [9.37, 9.71, 0.91], [0.34, 7.68, 0.46], [9.26, 8.62, 4.06], [9.88, 2.07, 7.3], [5.65, 3.24, 10.44], [7.3, 6.49, 4.17], [2.92, 7.69, 10.22], [0.71, 4.11, 6.58], [3.69, 3.81, 8.46]], "Si": [[9.09, 1.43, 8.52], [10.34, 1.83, 0.58], [2.13, 4.57, 5.81], [5.92, 4.91, 10.38], [6.62, 10.58, 5.08], [3.4, 8.76, 9.11], [8.14, 8.71, 0.73], [1.83, 7.5, 6.71], [4.43, 3.32, 7.02], [5.75, 10.08, 10.4], [0.6, 4.5, 0.29], [9.52, 9.53, 8.08], [8.22, 2.79, 2.55], [9.46, 9.86, 5.02], [1.49, 10.49, 7.75]]}}, "density": {"method": "The volume that VASP's r²SCAN+rVV10 gave after the learned potential's quench.", "known_error": "It was 4% from the measured density (root mean square) in 45 oxide glasses and dense films.", "g_per_cm3": 4.63}, "thermal_conductivity": {"method": "Calculated by the harmonic theory of Allen and Feldman, in r²SCAN+rVV10 without spin, by our plane-wave PAW DFT code. That relaxed the cell's atoms again at its volume, to 0.003 eV/Å, and found its force constants by perturbation theory, at 500 eV and Γ. They were interpolated to 4×4×4 wavevectors, with the long-ranged forces of the Born charges. A mode's diffusivity sums its couplings to the others by the heat flux, and we gave that sum's delta function a Gaussian's standard deviation of 1.4 meV, which is four spacings of the lower half of the modes. The modes have Bose–Einstein statistics, and the structure is frozen at every temperature. Anharmonicity, the long free paths of sound waves, any electrons' heat and a film's interfaces are left out.", "known_error": "It usually reads low, and it failed its check on films. For about 55 bulk oxide glasses at room temperature, it gave a median 0.8 of the measured value, and 0.65 to 1.1 for eight in ten. About a quarter of those were measured as diffusivities, which we multiplied by our own heat capacities. For 19 oxide and nitride films the median was 0.8 too, but that range was 0.5 to 1.6, and it predicted the changes between one laboratory's films no better than assuming none. In–Zn and In–Ga–Zn oxides read 0.45 to 0.75, and no oxide of Hf or Zr could be checked. Other temperatures are nearly unchecked, and the cold values can be much lower still, as Si₃N₄'s was at 100 K.", "at_300_k_w_per_m_k": 0.812, "along_x_y_and_z_at_300_k_w_per_m_k": [0.812, 0.8, 0.824], "by_temperature_w_per_m_k": {"100 K": 0.378, "150 K": 0.536, "200 K": 0.656, "250 K": 0.745, "300 K": 0.812, "400 K": 0.902, "500 K": 0.955, "600 K": 0.989}}, "dielectric_response": {"method": "Perturbation theory in r²SCAN+rVV10 by our DFT code, on a shifted 2×2×2 mesh, with the ions' part from the harmonic modes at Γ. One soft mode can dominate that part in a cell.", "known_error": "These weren't themselves checked against measurements. In 356 oxide cells both constants were a median 2% above those of a method in VASP, whose static constant erred by about 25% against measured oxides. That one was 1.6 to 1.8 times too high for five of nine films with much La or Zr, and only 0.4 to 0.6 of the four highest measured constants, those of Nb₂O₅, SrTa₂O₆, LaLuO₃ and a bismuth borate.", "electronic_dielectric_constant": 3.12, "static_dielectric_constant": 10.5, "mean_born_charges_e": {"Al": 2.81, "Hf": 4.46, "N": -2.4, "O": -1.94, "Si": 3.37}}, "run_times": ["r²SCAN+rVV10 relaxation, perturbation theory with a field and Allen–Feldman sums in our DFT code (102 atoms): 556 s on 16 vCPUs (AMD EPYC)."]}